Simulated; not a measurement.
{"formula": "NiSb3", "space_group": "Im-3", "property": "phonon-limited electrical resistivity", "method": {"name": "Harmonic phonons and their coupling to the electrons by linear response in r²SCAN, without spin–orbit coupling, and then the Boltzmann equation, whose result our own script scales to the converged plasma energy", "program": "dft", "known_error": "In our tests it gave 0.35 to 1.6 times the measured resistivities of 37 compounds, and typically 0.85 times."}, "notes": ["The mesh of phonons stands for a supercell 16 Å wide. The electrons' smearing of 0.4 eV, with which the phonons were calculated, can hide a weak charge-density wave. For the sums over the Fermi surface, the phonons and their coupling were interpolated onto a much denser mesh.", "The wire is a square one along an edge of the cubic cell, whose walls scatter every electron diffusely. Wires in other directions may differ: in our two tests on cubic metals, they gave up to 7% more in NiAl, and about twice as much in ReO₃.", "The mean free path isn't scaled to the converged plasma energy, and its convergence with the mesh for the Fermi surface wasn't checked. With an eighth of the points on the mesh for the Fermi surface, the resistivity comes out within 1%, and the wire's differs by under 1%. The full mesh's density of states is within 3% of the converged one. The phonons' own mesh wasn't refined.", "In our tests on 20 superconductors, λ in r²SCAN was typically 1.5 times the value inferred from experiment."], "values": {"resistivity_300K_microohm_cm": 33, "resistivity_rise_300K_percent_per_K": 0.35, "resistivity_77K_microohm_cm": 6.1, "resistivity_of_8nm_wire_along_best_of_three_axes_300K_microohm_cm": 47, "current_weighted_mean_free_path_300K_nm": 6.3, "drude_lifetime_300K_fs": 9.9, "electronic_thermal_conductivity_by_wiedemann_franz_300K_W_per_m_K": 22, "plasma_energy_eV": 3.9, "root_mean_square_fermi_speed_1e6_m_per_s": 0.49, "states_of_both_spins_at_fermi_level_per_eV_per_atom": 0.59, "electron_phonon_coupling_lambda": 0.42, "transport_electron_phonon_coupling": 0.42, "phonon_energy_below_which_half_of_the_transport_coupling_lies_meV": 13, "phonon_energy_below_which_half_of_the_resistivity_at_77K_lies_meV": 11}, "structure": {"cell": {"a": 9.187}, "sites": [["Ni", "8c", 0.25, 0.25, 0.25], ["Sb", "24g", 0, 0.1585, 0.3373]], "relaxed_in": "r²SCAN", "starting_structure": "a calculated one from the Materials Project"}, "ground_state": {"method": "r²SCAN", "program": "dft", "energy_above_hull_meV_per_atom": 15, "magnetic_order": "none"}, "notes_on_the_results": {"notes": ["In μΩ cm, the resistivity is 1207 times the transport coupling, λ_tr, over the square of the plasma energy in eV, times 0.97 for how fully 300 K excites the phonons, and times 0.99 for the rest: the current favours the states that scatter least, and the bands change within kT of the Fermi level. The rise with temperature and the value at 77 K are by Ziman's formula, which at 77 K lay 10 to 80% above the full Boltzmann equation in our tests."]}, "run_times": {"this_property": ["r²SCAN single point, 2 runs (16 atoms): 8 s (3×3×3 k-mesh) and 32 s (256 k-points) on 4 vCPUs (Intel Xeon).", "r²SCAN relaxation (16 atoms, 5×5×5 k-mesh, 2 steps): 14 s on 4 vCPUs (Intel Xeon 6975P-C).", "r²SCAN DFPT electron–phonon coupling with its ground state, Boltzmann resistivity and Eliashberg equations (16 atoms, 4×4×4 k-mesh, 2×2×2 q-mesh, 10×10×10 fine k- and q-mesh): 15 min on 60 vCPUs (Intel Xeon).", "Together these used 15 vCPU-hours."]}}